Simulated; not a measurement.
{"formula": "SrAu2O4", "space_group": "I4_1/a", "property": "point defect", "of": {"defect": "La on Sr's site"}, "method": {"name": "DD-RSH-CAM supercell at one k-point, with the atoms held where r²SCAN left them after a search in PBEsol, and corrected for its size", "program": "VASP 6.6.1, with our DFT code for the band gap and the permittivities, and pydefect 0.10.1 for the correction", "known_error": "Seventeen donors' levels were 0.19 eV from measured ones on average, but the six deeper than 0.1 eV were 0.4 off and the worst 1.7."}, "notes": ["Charges from +1 to −1 were calculated, in a supercell of 70 atoms whose images lie 10.2 Å apart. There, at one mean-value k-point, away from Γ, VASP relaxed ten defect structures with PBEsol, and then, with r²SCAN, the best at each charge that the defect held. A relaxation stops, often at its first step in the second functional, once it is predicted to gain under 4 meV more in the first or 8 meV in the second, and that gain is counted. One that runs out of steps may have up to 50 meV left. The size correction (after Kumagai and Oba) uses a static permittivity of 8.9 to 10.8 by axis.", "Only the nearest neighbours are listed, so longer bonds may be left out.", "The remaining notes are on the crystal's structure and ground state.", "In our tests on compounds of Rh, Ir, Pd, Pt or Au with oxygen or a halogen, the gap in r²SCAN was typically 30 to 50% narrower than HSE06's, which may itself be too wide.", "With spin–orbit coupling a gap in r²SCAN is usually too narrow, so it needn't be nearer the real one than the gap without."], "caution": "Some of these results are doubtful; see the notes after them.", "structure": {"origin_choice": 2, "cell": {"a": 6.213, "c": 10.188}, "sites": [["Sr", "4a", 0, 0.25, 0.125], ["Au", "8d", 0, 0, 0.5], ["O", "16f", 0.151, 0.4692, 0.3268]], "relaxed_in": "r²SCAN", "starting_structure": "a measured one from the Crystallography Open Database"}, "values": {"host_band_gap_eV": 4.21, "stable_charges": [1, 0], "further_charges_may_be_stable": true, "transition_levels": [{"charges": "+1/0", "above_valence_band_eV": 3.34, "below_conduction_band_eV": 0.87}]}, "ground_state": {"method": "r²SCAN", "program": "our DFT code", "energy_above_hull_meV_per_atom": 0, "magnetic_order": "none"}, "notes_on_the_results": {"notes": ["VASP then ran DD-RSH-CAM on two of the defect's structures and on the perfect cell, with the atoms held. Those are the states that were stable in r²SCAN or might become so, with any other spin that lay lowest in PBEsol but that neither of the two could hold, and the hybrid hasn't tested any other charge. The valence-band top is the perfect cell's highest level, moved by r²SCAN's step from its k-point to the true top, and the gap of 4.2 eV is DD-RSH-CAM's by our DFT code. These values leave out spin–orbit coupling, which narrows the ground state's gap by 0.11 eV. DD-RSH-CAM's share of exact exchange falls from 100% at short range to 17% at long range, which is the inverse of the crystal's electronic permittivity, and is half way between at 0.3 Å. Where a band edge is made of d levels whose shell isn't full, DD-RSH-CAM's gap can be far too wide: by 1 to 3 eV in the monoxides from MnO to NiO (Liu et al., 2020, J. Phys.: Condens. Matter 32, 015502). In our tests it is 0.7 eV too wide in TiO₂, whose shell is empty, and in LiCoO₂, whose cobalt has no moment, it is 6.5 eV where HSE06 gives 4.2.", "As the Fermi level rises through the gap, the defect's charge goes from +1 to 0. (+1/0) lies 3.34 eV above the valence-band top and 0.87 eV below the conduction-band bottom. No negative state was found to be stable in the gap (but no starting structure put a second electron into the first one's distortion).", "Counting from the valence-band top, the study from r²SCAN's energies, in HSE06's gap of 3.3 eV, has (+1/0) at 2.60 eV. That puts (+1/0) 0.65 eV below HSE06's conduction-band bottom. That study's energy at a charge of 0 isn't plain r²SCAN's, whose self-interaction tends to spread a carrier. The trapped electron's energy is taken from its orbital, as calculated in the same structure without that carrier. Not all of that study's levels are settled.", "At a charge of +1, it has 8 O at 2.52 to 2.58 Å, where Sr had 8 O at 2.61 to 2.64 Å. At a charge of 0, with one unpaired electron and 48% of the atoms' spin on one Au, it has 8 O at 2.45 to 2.61 Å, where Sr had 8 O at 2.61 to 2.64 Å.", "With self-interaction taken out, the study in r²SCAN traps an electron 0.65 eV from the conduction-band bottom, at a charge of 0. Methods can differ by half an eV or more on such a carrier, even on one structure.", "Where La has a partly filled d or f shell, its levels are less sure, since its structures and spins come from semilocal functionals, and a hybrid too can misplace such a shell. At a charge of −1 the extra electrons spread widely from each of the search's usual starting structures that settled in PBEsol, whose conduction band lies too low. So four distorted starting structures were relaxed again at a k-point where that band lies 0.13 eV higher. None gave a settled structure with those electrons localised in the gap. A DX centre isn't ruled out."]}, "run_times": {"this_property": ["Our DFT code, r²SCAN DFPT permittivity and Born charges with their ground state (14 atoms, 75 k-points, further k-points of its own for the field's response): 24 s on 4 vCPUs (Intel Xeon 6975P-C).", "Our DFT code, RPA@r²SCAN dielectric matrix at one q-point with its ground state (14 atoms, 4 k-points, 820 empty bands, 150 eV screening cutoff): 10 s on 16 vCPUs (AMD EPYC).", "Our DFT code, DD-RSH-CAM single point (14 atoms, 4×4×4 k-mesh): 32 s on 16 vCPUs (AMD EPYC).", "Our DFT code, DD-RSH-CAM's screened stand-in single point with band energies (14 atoms, 4×4×4 k-mesh, bands at 2 k-points): 64 s on 16 vCPUs (Intel Xeon).", "Our DFT code, r²SCAN single point (14 atoms, 4×4×4 k-mesh): 8 s on 4 vCPUs (AMD EPYC).", "Our DFT code, HSE06 single point with band energies (14 atoms, 4×4×4 k-mesh, bands at 2 k-points): 44 s on 16 vCPUs (AMD EPYC).", "Our DFT code, r²SCAN single point with band energies (14 atoms, 5×5×5 k-mesh, bands at 4 k-points): 10 s on 4 vCPUs (AMD EPYC).", "Our DFT code, r²SCAN DFPT Γ-point phonons, permittivity and Born charges with their ground state (14 atoms, 75 k-points, further k-points of its own for the field's response): 20 s on 16 vCPUs (AMD EPYC).", "pydefect, finite-size charge corrections, 17 runs: 2 to 3 s each on 4 vCPUs (AMD EPYC), summing to 38 s.", "Its runs, timed or not, include those on the perfect crystal, and the semilocal search for the defect's structures."]}}